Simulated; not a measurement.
{"formula": "CoFe2O4", "space_group": "Imma", "property": "relaxed structure and ground state", "method": {"name": "LAK", "program": "VASP 6.6.1", "in_general": "The crystal is relaxed with density functional theory in VASP, a plane-wave PAW code, using LAK, a meta-GGA functional, with spin. DFT starts from a learned potential's guess (PET-MAD or PET-OMat) where that lies near the starting structure, and from the starting structure too where the guess goes far. A few collinear magnetic orders are tried wherever a moment survives, and the relaxation keeps the starting symmetry unless such an order lowers it. All this is at 0 K, for perfectly ordered crystals, without zero-point energy, spin–orbit coupling, a Hubbard U or long-range dispersion forces. VASP gives the energies, forces and stresses, and our own optimiser moves the atoms and the cell, with the stress corrected for the finite cutoff.", "caveats": ["The real crystal is a cubic spinel that is mostly inverse, with Co and Fe mixed on the octahedral sites. This is an ordered model of the wholly inverse one, in Imma, whose a and b axes lie at 45° to the cube's."]}, "structure": {"cell": {"a": 5.963, "b": 5.935, "c": 8.474}, "sites": [["Co", "4a", 0, 0, 0], ["Fe", "4c", 0.25, 0.25, 0.25], ["Fe", "4e", 0, 0.25, 0.6208], ["O", "8h", 0, 0.0145, 0.2509], ["O", "8i", 0.2425, 0.25, 0.0099]], "relaxed_in": "LAK", "starting_structure": "a guess, made by putting its elements into the structure of NiFe2O4 from the Materials Project", "before_relaxation": {"space_group": "Imma", "cell": {"a": 5.936, "b": 5.939, "c": 8.341}, "sites": [["Co", "4a", 0, 0, 0], ["Fe", "4c", 0.25, 0.25, 0.25], ["Fe", "4e", 0, 0.25, 0.6225], ["O", "8h", 0, 0.0135, 0.2477], ["O", "8i", 0.2404, 0.25, 0.0084]]}}, "values": {"volume_Å3_per_atom": 10.71, "density_g_per_cm3": 5.2, "formation_energy_eV_per_atom": -1.736, "band_gap_eV": 0.23, "least_direct_gap_eV": 0.37, "magnetic_order": "ferrimagnetic", "net_spin_moment_μB_per_formula_unit": 3.0, "largest_atomic_spin_moment_μB": 3.91}, "notes_on_the_results": {"notes": ["Relaxed CoFe₂O₄: space group Imma, 14 atoms in the primitive cell, 10.71 Å³ per atom, 5.20 g/cm³", "Neighbours: Co has 6 O (4 at 2.07 and 2 at 2.13 Å) [CoO₆ octahedron, angles 86 to 94°]. Fe1 has 6 O (2 at 2.03 and 4 at 2.04 Å) [FeO₆ octahedron, angles 86 to 94°]. Fe2 has 4 O (2 at 1.89 and 2 at 1.91 Å) [FeO₄ tetrahedron]. O1 has 3 Fe (1 at 1.91 and 2 at 2.04 Å) and 1 Co at 2.13 Å. O2 has 2 Fe at 1.89 and 2.03 Å and 2 Co at 2.07 Å. The shortest Co–Co distance is 2.97 Å, Fe–Fe 2.98 Å and Co–Fe 2.99 Å.", "Formation energy: −1.736 eV per atom, from ferromagnetic fcc Co (space group Fm-3m; LAK puts this form 66 meV per atom lower than hcp Co), ferromagnetic bcc Fe (space group Im-3m) and O₂ molecules.", "Magnetism: ferrimagnetic, with a net moment of 3.00 μB per formula unit (μ₀M = 0.466 T). Spins are parallel out to 2.99 Å, and opposed in all of the Fe1–Fe2 pairs at 3.48 Å and in all of the Co–Fe2 pairs at 3.48 Å. The moments within atomic spheres, whose radii are about 0.4 of each atom's shortest bond and so grow with it, are Co 2.57, Fe1 3.91, Fe2 −3.67, O1 0.10, O2 0.04 μB.", "This is the lowest state found from 20 collinear starts. On the structure relaxed from parallel spins, rougher runs with fewer k-points give the states these energies in meV per Co or Fe atom, by the share of pairs that are opposed: this order (none of Co–Co at 2.99 Å, none of Co–Fe1 at 3.01 Å, all of Fe1–Fe2 at 3.51 Å and all of Co–Fe2 at 3.55 Å), −290; all of Co–Co at 2.99 Å, half of Co–Fe1 at 3.01 Å, all of Fe1–Fe2 at 3.51 Å and half of Co–Fe2 at 3.55 Å, −236; none of Co–Co at 2.99 Å, half of Co–Fe1 at 3.01 Å, half of Fe1–Fe2 at 3.51 Å and all of Co–Fe2 at 3.55 Å, −204; Co opposed to Fe (none of Co–Co at 2.99 Å, all of Co–Fe1 at 3.01 Å, none of Fe1–Fe2 at 3.51 Å and all of Co–Fe2 at 3.55 Å), −94; parallel, 0. With each relaxed and with the full k-points, this state lies 261 meV per Co or Fe atom below parallel spins. The list leaves out further states, from −195 up.", "Band gap (LAK): 0.23 eV, indirect, from the zone-boundary point k = (0, 0, 1) to Γ. Both edges belong to the minority spin. The least direct gap within one spin is 0.37 eV, at the zone-boundary point k = (0, 0, 1). Here k is in the reciprocal axes of the conventional cell."]}, "run_times": {"this_calculation": ["The learned potential PET-OMat, first guess at the structure, which DFT may not use (14 atoms): 10 s on 4 vCPUs (Intel Xeon).", "VASP, LAK single point, 9 runs (14 atoms, light settings): from 7.8 min (3×3×3 k-mesh, spin-polarised) to 35 min (108 k-points, spin-polarised) on 4 vCPUs (Intel Xeon), summing to 2.6 h.", "VASP, LAK single point, 14 runs (spin-polarised): from 5.6 min (14 atoms, 5×5×5 k-mesh) to 18 min (28 atoms, 54 k-points, light settings) on 16 vCPUs, summing to 2.5 h.", "The learned potential PET-OMat, finite-difference Hessian to precondition DFT's relaxation, 4 runs (14 atoms): 8 to 13 s each on 4 vCPUs (Intel Xeon), summing to 43 s.", "VASP, LAK relaxation, 4 runs (14 atoms, spin-polarised): from 21 min (5×5×5 k-mesh, 4 steps) to 61 min (300 k-points, 7 steps) on 16 vCPUs, summing to 2.2 h.", "VASP, LAK single point with band energies (14 atoms, 5×5×5 k-mesh, bands at 177 k-points, spin-polarised): 20 min on 16 vCPUs (Intel Xeon).", "Together these used 92 vCPU-hours."]}}